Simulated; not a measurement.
{"formula": "K2Pu2ZrSe6", "space_group": "C2/m", "property": "magnetic ground state among collinear orders", "method": {"name": "r²SCAN+rVV10", "program": "dft", "known_error": "On compounds of Ce, Yb and the actinides in our tests, it told rightly whether a magnet has a net moment or is an antiferromagnet in 29 of 41, and gave moments to 30 of 43 that have no magnetic order."}, "notes": ["The moments are spins alone, and a site's is that within a sphere whose radius is about 0.4 of its atom's shortest bond.", "A label such as Se1 counts that element's sites, in the structure's order.", "The values with spin–orbit coupling rest on a further run, with no atom moved and the spins started along c. All the others leave it out. A small change in an actinide's spin doesn't show that the coupling matters little.", "A partly filled 5f shell has several states in r²SCAN, and a calculation can end in one that is up to 0.1 eV per atom above the lowest, with another gap and another ranking of the magnetic orders.", "The moments on plutonium are the spins alone, without the orbital moment, which opposes the spin and is usually as large or larger. The real moments on plutonium, and their order, may be quite different, or they may vanish. With five 5f electrons plutonium's real moment is about 1 μB at most, and with six it is zero, so a larger spin here doesn't mean a larger real moment.", "r²SCAN puts the filled 5f levels of plutonium too high and the empty ones too low, so the real gap may be much wider than r²SCAN's."], "caution": "Some of these results are doubtful; see the notes after them.", "values": {"magnetic_order": "ferromagnetic", "kind_of_order_is_decided_in_this_method": false, "net_moment_μB_per_formula_unit": 10.0, "magnetisation_T": 0.34, "site_moments_μB": {"Pu": 4.8, "Zr": 0.05, "Se1": -0.05, "Se2": -0.05}, "with_spin_orbit": {"sizes_of_spin_moments_μB": {"Pu": 4.62}, "net_spin_moment_μB_per_formula_unit": 9.72}, "without_it_on_the_same_k_points": {"sizes_of_spin_moments_μB": {"Pu": 4.8}, "net_spin_moment_μB_per_formula_unit": 10.0}, "list_of_orders": [{"order": "parallel spins", "energy_meV_per_magnetic_atom": 0}, {"order": "spins opposed in none of the Pu–Pu pairs at 4.09 Å, none at 4.15 Å and all at 7.98 Å", "energy_meV_per_magnetic_atom": 0.0}, {"order": "spins opposed in none of the Pu–Pu pairs at 4.09 Å, half at 4.15 Å and none at 7.98 Å", "energy_meV_per_magnetic_atom": 1.2}, {"order": "spins opposed in none of the Pu–Pu pairs at 4.09 Å, half at 4.15 Å and half at 7.98 Å", "energy_meV_per_magnetic_atom": 1.5}, {"order": "spins opposed in all of the Pu–Pu pairs at 4.09 Å, none at 4.15 Å and none at 7.98 Å", "energy_meV_per_magnetic_atom": 5.7}]}, "structure": {"cell": {"a": 7.231, "b": 12.281, "c": 8.008, "beta": 107.86}, "sites": [["K", "4g", 0, 0.1714, 0], ["Pu", "4h", 0, 0.3333, 0.5], ["Zr", "2c", 0, 0, 0.5], ["Se", "4i", 0.2415, 0, 0.298], ["Se", "8j", 0.2274, 0.1563, 0.7039]], "relaxed_in": "r²SCAN+rVV10", "starting_structure": "a calculated one from the Alexandria database"}, "ground_state": {"method": "r²SCAN+rVV10", "program": "dft", "energy_above_hull_meV_per_atom": 16}, "notes_on_the_results": {"notes": ["By their coarse meshes of k-points, the list's energies can be several meV off.", "The magnetic order is undecided, since the lowest states are too close to rank with confidence. One of them has opposed spins and no net moment, and the values are for another.", "This is the lowest state found from 11 collinear starts. The list's distances and energies, per Pu, are from rougher runs with fewer k-points, on the structure relaxed from parallel spins. With the full k-points, and relaxed only where that promised a gain, the best other state lies 0.1 meV per Pu higher. In the rougher runs, an opposed order at +1.5 meV per Pu has a gap in r²SCAN+rVV10 that is 0.42 eV wider than parallel spins'. The list leaves out further states, from +3.8 up."]}}